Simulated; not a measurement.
{"formula": "PbAl2I2Br6", "space_group": "C2/m", "property": "refractive index and optical absorption", "method": {"name": "r²SCAN+rVV10 by independent particles, moved to HSE06's gap, without excitons, local fields, phonons or spin–orbit coupling", "program": "dft", "known_error": "In our tests on 54 crystals with direct gaps over 1.2 eV, it missed the refractive index measured below the gap by 3% on average, while Abbe numbers were about a quarter too high, and absorption near the edge was often only half the measured."}, "notes": ["Local fields would lower the index and the absorption most for light polarised perpendicular to its chains. If p, d or f levels of Pb and I form a band edge, spin–orbit coupling mixes them, which can brighten a weak or forbidden transition, though not one that parity forbids, and can shrink the spread between polarisations.", "The onsets share the error of HSE06's gap. In our tests on ten halides of Tl or Pb, HSE06 without spin–orbit coupling missed the measured gap by 0.3 eV on average, either way.", "In our tests on five halides of Tl or Pb, HSE06's gap with the coupling was 0.4 to 1.0 eV narrower than the measured one.", "Coordinates of k are in the reciprocal axes of the conventional cell.", "The remaining notes are on the crystal's structure and ground state.", "Without spin–orbit coupling, the gap in r²SCAN+rVV10 of a halide of Tl or Pb is typically about 10% too narrow.", "With spin–orbit coupling a gap in r²SCAN+rVV10 is usually too narrow, so it needn't be nearer the real one than the gap without."], "caution": "Some of these results are doubtful; see the notes after them.", "structure": {"cell": {"a": 13.614, "b": 8.809, "c": 6.641, "beta": 96.98}, "sites": [["Pb", "2a", 0, 0, 0], ["Al", "4i", 0.1957, 0, 0.6346], ["I", "4i", 0.3736, 0, 0.7815], ["Br", "4i", 0.1918, 0, 0.2822], ["Br", "8j", 0.1072, 0.209, 0.7326]], "relaxed_in": "r²SCAN+rVV10", "starting_structure": "a calculated one, made by putting other elements into a structure from the Materials Project or the Crystallography Open Database and relaxing it with the learned potential PET-OMat"}, "values": {"refractive_index_at_long_wavelengths": 1.93, "electronic_permittivity": 3.71, "refractive_index_at_589_nm": 1.99, "refractive_index_at_589_nm_by_polarisation": {"along b": 1.91, "at 8° from c": 1.99, "nearly perpendicular to the bc plane": 2.06}, "birefringence_at_long_wavelengths": 0.131, "birefringence_at_589_nm": 0.155, "abbe_number": 21, "onset_of_direct_absorption_at_1_per_μm_eV": 4.1, "onset_above_band_gap_eV": 0.13, "onset_of_direct_absorption_at_10_per_μm_eV": 4.6, "direct_absorption_at_589_nm_per_μm": 0, "efficiency_of_an_ideal_solar_cell_0.5_μm_thick_by_direct_absorption_percent": 0.0}, "ground_state": {"method": "r²SCAN+rVV10", "program": "dft", "energy_above_hull_meV_per_atom": 30, "magnetic_order": "none"}, "notes_on_the_results": {"notes": ["Every transition is moved up by 0.60 eV, which makes the least direct gap 3.98 eV, as in HSE06. That is also its band gap, to within 0.02 eV.", "The transition across r²SCAN+rVV10's least direct gap, at the zone-boundary point k = (0, 0, 0.5), is weak: its Kane energy 2|p|²/m is 0.06 eV, as a mean over polarisations. The first transition at that point whose mean Kane energy is 1 eV or more lies 1.49 eV higher.", "Some polarisation reaches 1 per μm at 4.03 eV, and at 4.25 eV all of them do, a spread of 0.22 eV. The first polarisation lies at 37° from a and the last at 25° from c, 85° apart.", "Up to 11 eV, the mean ε₂, smoothed by 0.1 eV, has peaks of 4.2 at 5.5 eV, 4.8 at 5.9 eV, 4.1 at 7.1 eV and 5.5 at 9.1 eV.", "Spin–orbit coupling, which is left out, narrows the least direct gap by 0.83 eV, and may move the onsets by as much. A solar cell's efficiency could be far from this one."]}, "run_times": {"this_property": ["HSE06 single point with band energies (11 atoms, 18 k-points, bands at 4 k-points): 15 s on 16 vCPUs (Intel Xeon).", "r²SCAN+rVV10 single point with independent-particle optics (11 atoms, 50 k-points, 116 bands, k·p interpolation between the k-points): 1.8 min on 4 vCPUs (Intel Xeon).", "r²SCAN+rVV10 single point with independent-particle optics (11 atoms, 50 k-points, 1 k-point for the optics, 28 empty bands): 57 s on 4 vCPUs (Intel Xeon).", "Together these used 15 vCPU-minutes."]}}